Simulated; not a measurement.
{"formula": "Ag2CuCoF6", "space_group": "P2_1/c", "property": "effective masses", "method": {"name": "r²SCAN+U without spin–orbit coupling or phonons, as the bare bands' conductivity masses, averaged over each edge's carriers at 300 K", "program": "The DFT code and BoltzTraP2 26.3.1"}, "notes": ["A carrier's mass is the harmonic mean over directions.", "The distance to the next band is the least at one k-point, among the states within 0.1 eV of the edge.", "A density-of-states mass is that of one band with both spins which would hold as many carriers.", "The moments are held in their order, which a real crystal may have lost at 300 K. Another order, even of nearly the same energy, can halve or double a heavy mass.", "Values are capped at 50 mₑ. A heavier mass is only rough, and the interpolation's noise can make it far too light.", "These masses can depend strongly on the U, and with the same U two codes differed by a quarter in one of our tests. Real carriers in such a crystal may hop as small polarons, which are left out.", "Coordinates of k are in the reciprocal axes of the conventional cell.", "The remaining notes are on the crystal's structure and ground state.", "r²SCAN+U can choose the wrong magnetic order, or give one to a crystal that really has none."], "caution": "Some of these results are doubtful; see the notes after them.", "structure": {"cell": {"a": 5.668, "b": 5.71, "c": 9.491, "beta": 126.08}, "sites": [["Ag", "4e", 0.2599, 0.036, 0.7512], ["Cu", "2a", 0, 0, 0], ["Co", "2d", 0.5, 0, 0.5], ["F", "4e", 0.1586, 0.0169, 0.2391], ["F", "4e", 0.2661, 0.7063, 0.0463], ["F", "4e", 0.3253, 0.2158, 0.0374]], "relaxed_in": "r²SCAN+U (U = 2.3 eV on Co)", "starting_structure": "a calculated one from the Alexandria database"}, "values": {"electron_mass_mₑ": 3.2, "electron_masses_by_direction_mₑ": {"along b": 2.6, "at 14° from [10−1]": 2.8, "at 20° from [101]": 5.3}, "electron_density_of_states_mass_mₑ": 2.2, "effective_density_of_conduction_states_at_300_K_per_cm3": 8.1e+19, "conduction_bottom_at": "Γ", "distance_to_the_next_conduction_band_of_its_spin_eV": 0.16, "distance_to_the_conduction_bottom_of_the_other_spin_eV": 0.96, "hole_mass_mₑ": 2.1, "hole_masses_by_direction_mₑ": {"along b": 1.4, "along a": 1.4, "normal to the ab plane": "over 50"}, "hole_density_of_states_mass_mₑ": 3.4, "effective_density_of_valence_states_at_300_K_per_cm3": 1.6e+20, "valence_top_at": "Γ", "distance_to_the_next_valence_band_of_its_spin_eV": 0.0, "distance_to_the_valence_top_of_the_other_spin_eV": 0.68}, "ground_state": {"method": "r²SCAN+U", "program": "dft", "energy_above_hull_meV_per_atom": 15, "magnetic_order": "ferrimagnetic"}, "notes_on_the_results": {"notes": ["Holes, whose edge lies at Γ: 1.35 mₑ along b, 1.42 along a and 1600 normal to the ab plane, with a harmonic mean of 2.07. Their density-of-states mass, that of one band with both spins which would hold as many carriers as all their valleys do, is 3.40 mₑ. At the edge's own wavevector, the next band of its spin lies 0.01 eV lower. Among the states within 0.1 eV of the edge, that vertical distance falls to zero. The other spin's edge lies about 0.68 eV lower.", "HSE06 puts the valence top at zone-boundary point k = (0.5, 0.5, −0.5), so the holes' masses may differ from these.", "The gap of these bands, 0.55 eV, is well under HSE06's, 3.02, but HSE06 can overstate the gaps of such compounds, so either may be the nearer.", "The real crystal may be a metal, without these band edges.", "The remaining notes are on the crystal's structure and ground state.", "The crystal has moments on Cu, which has no U, and in our tests on such compounds the gap in r²SCAN+U was typically a third of HSE06's."], "on_the_method": {"known_error": "We have no test on magnets or on bands as narrow as its electrons', whose masses depend strongly on the functional and the U, and whose real carriers often hop as small polarons."}}, "run_times": {"this_property": ["r²SCAN+U single point with band energies, 7 runs (20 atoms, 150 k-points, spin-polarised): from 23 s (bands at 1 k-point) to 58 s (bands at 320 k-points) on 16 vCPUs (AMD EPYC), summing to 4.8 min.", "BoltzTraP2, band interpolation and Boltzmann transport (20 atoms, 4 bands, 609 irreducible k-points): 23 s on 4 vCPUs (AMD EPYC).", "Together these used 78 vCPU-minutes."]}}